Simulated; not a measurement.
{"formula": "C8H8Cl2N4", "space_group": "P-1", "property": "spin–orbit splittings at the band edges", "method": {"name": "r²SCAN with spin–orbit coupling", "program": "dft", "known_error": "In our tests on 11 semiconductors with no atom heavier than tellurium, r²SCAN's split-off energies were typically 5% under the measured ones (in Carrier and Wei, arXiv:cond-mat/0403409), while its gaps are usually too narrow, and its spin splittings have had only one test against measurement (Sakano et al., arXiv:1205.3005)."}, "notes": ["The bands, and so the gap, were made self-consistent with spin–orbit coupling, with no atom moved.", "The crystal has an inversion, which with time reversal keeps every level twofold, so no band's spins are split.", "Coordinates of k are in the reciprocal axes of the conventional cell.", "The remaining notes are on the crystal's structure and ground state.", "In a crystal of molecules, the gap in r²SCAN+rVV10 was typically 35 to 45% narrower than by G₀W₀ in our tests."], "structure": {"cell": {"a": 6.913, "b": 8.217, "c": 8.906, "alpha": 70.1, "beta": 83.34, "gamma": 72.98}, "sites": [["C", "2i", 0.0663, 0.309, 0.4208], ["C", "2i", 0.2381, 0.0449, 0.9061], ["C", "2i", 0.2375, 0.2983, 0.9427], ["C", "2i", 0.2539, 0.4886, 0.0485], ["C", "2i", 0.2606, 0.2075, 0.1093], ["C", "2i", 0.2744, 0.313, 0.3453], ["C", "2i", 0.2761, 0.0253, 0.1617], ["C", "2i", 0.3457, 0.4615, 0.366], ["H", "2i", 0.0442, 0.5633, 0.6333], ["H", "2i", 0.0161, 0.2018, 0.4051], ["H", "2i", 0.0738, 0.2853, 0.5483], ["H", "2i", 0.2377, 0.5923, 0.317], ["H", "2i", 0.2575, 0.6121, 0.0651], ["H", "2i", 0.355, 0.4368, 0.4936], ["H", "2i", 0.3836, 0.1837, 0.3981], ["H", "2i", 0.4939, 0.4665, 0.3096], ["N", "2i", 0.2237, 0.2171, 0.8385], ["N", "2i", 0.2346, 0.4733, 0.9081], ["N", "2i", 0.2644, 0.9436, 0.0593], ["N", "2i", 0.2706, 0.3344, 0.1739], ["Cl", "2i", 0.2267, 0.9262, 0.7797], ["Cl", "2i", 0.3147, 0.8939, 0.3588]], "relaxed_in": "r²SCAN+rVV10", "starting_structure": "a measured one from the Crystallography Open Database"}, "values": {"r²SCAN_gap_without_the_coupling_eV": 3.36, "r²SCAN_gap_with_the_coupling_eV": 3.36, "valence_top_at": "zone-boundary point k = (0.5, 0.5, 0)", "conduction_bottom_at": "zone-boundary point k = (0.5, 0.5, 0)", "valence_spin_splitting_meV": 0, "valence_spin_splitting_coefficient_α_eV_Å": 0, "conduction_spin_splitting_meV": 0, "conduction_spin_splitting_coefficient_α_eV_Å": 0}, "ground_state": {"method": "r²SCAN+rVV10", "program": "dft", "energy_above_hull_meV_per_atom": 302, "magnetic_order": "none"}, "notes_on_the_results": {"notes": ["Without the coupling, neither edge is a threefold level that lies clear of the other bands, so no split-off energy is given."]}, "run_times": {"this_property": ["r²SCAN single point, 2 runs (44 atoms): 6 s (24 k-points) and 32 s (96 k-points) on 16 vCPUs.", "r²SCAN single point with band energies, 3 runs (44 atoms, 24 k-points): from 6 s (bands at 30 k-points) to 16 s (bands at 107 k-points) on 16 vCPUs (AMD EPYC), summing to 31 s.", "r²SCAN+SOC single point with band energies (44 atoms, 24 k-points, with a search for the band edges over many further k-points): 14 s on 16 vCPUs (AMD EPYC).", "Together these used 22 vCPU-minutes."]}}